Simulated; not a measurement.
{"formula": "LiSrAs", "space_group": "Pnma", "property": "refractive index and optical absorption", "method": {"name": "r²SCAN by independent particles, moved to HSE06's gap, without excitons, local fields, phonons or spin–orbit coupling", "program": "dft", "known_error": "In our tests on 54 crystals with direct gaps over 1.2 eV, it missed the refractive index measured below the gap by 3% on average, while Abbe numbers were about a quarter too high, and absorption near the edge was often only half the measured."}, "notes": ["The onsets share the error of HSE06's gap. In our tests on 150 semiconductors to which it gave 1 to 4 eV, HSE06 missed the measured gap by 0.3 eV on average, and was up to about 1 eV too narrow in ionic ones.", "The remaining notes are on the crystal's structure and ground state.", "The gap in r²SCAN is typically 20 to 30% too narrow, by our tests."], "caution": "Some of these results are doubtful; see the notes after them.", "structure": {"cell": {"a": 7.632, "b": 4.512, "c": 8.086}, "sites": [["Li", "4c", 0.1533, 0.25, 0.0702], ["Sr", "4c", 0.0078, 0.25, 0.7036], ["As", "4c", 0.2764, 0.25, 0.4048]], "relaxed_in": "r²SCAN", "starting_structure": "a measured one from the Crystallography Open Database"}, "values": {"refractive_index_at_long_wavelengths": 2.75, "electronic_permittivity": 7.56, "refractive_index_at_589_nm": 3.23, "refractive_index_at_589_nm_by_polarisation": {"along a": 3.33, "along b": 3.18, "along c": 3.19}, "birefringence_at_long_wavelengths": 0.048, "birefringence_at_589_nm": 0.155, "abbe_number": null, "onset_of_direct_absorption_at_1_per_μm_eV": 2.19, "onset_above_band_gap_eV": 0.46, "onset_of_direct_absorption_at_10_per_μm_eV": 2.73, "direct_absorption_at_589_nm_per_μm": 0.48, "efficiency_of_an_ideal_solar_cell_0.5_μm_thick_by_direct_absorption_percent": 16.3}, "ground_state": {"method": "r²SCAN", "program": "dft", "energy_above_hull_meV_per_atom": 0, "magnetic_order": "none"}, "notes_on_the_results": {"notes": ["Every transition is moved up by 0.22 eV, which makes the least direct gap 1.72 eV, as in HSE06. That is also its band gap.", "The transition across r²SCAN's least direct gap, at Γ, is forbidden or nearly so: its Kane energy 2|p|²/m is under 0.01 eV. The first transition at that point whose mean Kane energy is 1 eV or more lies 0.46 eV higher.", "Direct absorption that is under 1 per μm, but can still matter in a thick piece, begins at the least direct gap of 1.72 eV.", "Some polarisation reaches 1 per μm at 2.09 eV, and at 2.45 eV all of them do, a spread of 0.35 eV. By axis, it is first reached at 2.18 eV along a, 2.09 eV along b and 2.45 eV along c.", "Up to 9 eV, the mean ε₂, smoothed, has peaks of 14 at 3.7 eV and 12 at 5.0 eV.", "Light of 589 nm lies above the direct gap, so the index there is the real part of a complex one, which we haven't tested and which can change fast with the wavelength. The mean index rises by 0.4756 from 656 to 486 nm, for an Abbe number of 4.7, which doesn't count, since the crystal absorbs at or near those wavelengths.", "Sunlight (AM1.5G) offers 21.9 mA/cm² above the band gap of 1.72 eV, of which a film 500 nm thick on a mirror, with no reflection at its front, absorbs 12.5. With only the radiative loss of a perfect absorber with that gap, a film's efficiency would be 16.3%.", "Spin–orbit coupling, which is left out, narrows the band gap by 0.06 eV, and may move the onsets by as much."]}, "run_times": {"this_property": ["HSE06 single point with band energies (12 atoms, 45 k-points, bands at 3 k-points): 20 s on 16 vCPUs (AMD EPYC).", "r²SCAN single point with independent-particle optics, 2 runs (12 atoms, 60 k-points): 9 s (1 k-point for the optics, 41 empty bands) and 2.3 min (72 empty bands) on 4 vCPUs (AMD EPYC).", "Together these used 15 vCPU-minutes."]}}